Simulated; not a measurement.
{"formula": "Sr5Sb3O", "space_group": "I4/mcm", "property": "electric field gradients and quadrupole couplings", "method": {"name": "r²SCAN+rVV10", "program": "dft", "known_error": "In our tests on 74 crystals, none a known magnet or with a U, 83 quadrupole couplings lay typically 10% from the measured ones, but small ones can be far off, and in four salts with nearly degenerate d orbitals Fe's Mössbauer splittings were mostly 1.6 to 3 times too large."}, "notes": ["The gradients are for atoms at rest. Vzz is the tensor's principal value of largest size. A coupling is the size of eQVzz/h, for the isotope's tabulated quadrupole moment Q (Stone, IAEA, INDC(NDS)-0833, 2021). A site's number counts its element's sites in the structure's order.", "Spin–orbit coupling is left out, which can move the gradients at and beside Sb. In our tests it moved some heavy elements' by next to nothing, and Bi's in Bi₂Se₃ by over half.", "The gradients are those of the magnetic state, whose order, uneven filling of the orbitals or slight distortion can give a site a gradient or an asymmetry that the structure's symmetry forbids. Where it makes a site's atoms differ, the largest is given. An NQR line leaves out the hyperfine field of that order, which would split it.", "The remaining notes are on the crystal's structure and ground state.", "With spin–orbit coupling a gap in r²SCAN+rVV10 is usually too narrow, so it needn't be nearer the real one than the gap without.", "r²SCAN+rVV10 can choose the wrong magnetic order, or give one to a crystal that really has none."], "caution": "The crystal's structure or ground state is in some doubt; see the notes after the results.", "structure": {"cell": {"a": 8.674, "c": 15.148}, "sites": [["Sr", "4c", 0, 0, 0], ["Sr", "16l", 0.1495, 0.6495, 0.1522], ["Sb", "4a", 0, 0, 0.25], ["Sb", "8h", 0.3582, 0.8582, 0], ["O", "4b", 0, 0.5, 0.25]], "relaxed_in": "r²SCAN+rVV10", "starting_structure": "a calculated one from the Alexandria database"}, "values": {"sites": {"Sr1": {"Vzz_1e21_V_per_m2": 6.66, "asymmetry": 0.01, "isotope": "87Sr", "quadrupole_coupling_size_MHz": 49.1, "highest_NQR_line_MHz": 8.19}, "Sr2": {"Vzz_1e21_V_per_m2": -9.64, "asymmetry": 0.22, "isotope": "87Sr", "quadrupole_coupling_size_MHz": 71.1, "highest_NQR_line_MHz": 11.8}, "Sb1": {"Vzz_1e21_V_per_m2": 1.4, "asymmetry": 0.02, "Vzz_axis": "along c (towards a neighbouring Sr)", "isotope": "121Sb", "quadrupole_coupling_size_MHz": 18.4, "highest_NQR_line_MHz": 5.51}, "Sb2": {"Vzz_1e21_V_per_m2": 26.3, "asymmetry": 0.03, "Vzz_axis": "at right angles to c (towards a neighbouring Sb)", "isotope": "121Sb", "quadrupole_coupling_size_MHz": 346, "highest_NQR_line_MHz": 104}, "O": {"Vzz_1e21_V_per_m2": -0.57, "asymmetry": 0.01, "isotope": "17O", "quadrupole_coupling_size_MHz": 0.351, "highest_NQR_line_MHz": 0.105}}}, "ground_state": {"method": "r²SCAN+rVV10", "program": "dft", "energy_above_hull_meV_per_atom": 28, "magnetic_order": "antiferromagnetic"}, "notes_on_the_results": {"notes": ["By Löwdin's projections, Sb1's p orbital along the axis of Vzz holds 1.35 electrons, and the two across it 1.35 each on average; Sb2's p orbital along the axis of Vzz holds 1.10 electrons, and the two across it 1.38 each on average. These counts move charge from anions to cations, so they compare only between sites with like neighbours, and to about 0.03 electron. In our tests such counts followed large changes of a gradient, but not always those of about 10%.", "The remaining notes are on the crystal's structure and ground state.", "In r²SCAN+rVV10, a gap as narrow as this crystal's is often half the real one, or less."]}, "run_times": {"this_property": ["r²SCAN+rVV10 single point with electric field gradients (36 atoms, 108 k-points, spin-polarised): 2.3 min on 16 vCPUs (AMD EPYC).", "r²SCAN+rVV10 single point (36 atoms, 108 k-points, spin-polarised): 3.7 min on 16 vCPUs (AMD EPYC).", "Together these used 96 vCPU-minutes."]}}